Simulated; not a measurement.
{"formula": "ZnSiAsP", "space_group": "I2_12_12_1", "property": "band gap under pressure", "method": {"name": "r²SCAN, from cells of slightly less and more volume with the shape and atoms relaxed, at 0 K", "program": "dft", "known_error": "In our tests of r²SCAN on nine mostly stiff crystals without moments, the gap's dE/d ln V was on average 1.0 eV from the measured one and its dE/dP 7 meV per GPa, though a soft crystal's error per GPa can be many times that."}, "notes": ["The remaining notes are on the crystal's structure and ground state.", "The gap in r²SCAN is typically 20 to 30% too narrow, by our tests."], "values": {"gap_slope_with_pressure_meV_per_GPa": -21.2, "gap_slope_with_log_volume_eV": 1.8, "least_direct_gap_slope_with_log_volume_eV": 2.02, "hydrostatic_bulk_modulus_GPa": 84.9}, "structure": {"cell": {"a": 5.471, "b": 5.51, "c": 10.693}, "sites": [["Zn", "4c", 0, 0.25, 0.1175], ["Si", "4c", 0, 0.25, 0.6213], ["As", "4a", 0.2601, 0, 0.25], ["P", "4b", 0.25, 0.5197, 0]], "relaxed_in": "r²SCAN", "starting_structure": "a calculated one from the Materials Project"}, "ground_state": {"method": "r²SCAN", "program": "dft", "energy_above_hull_meV_per_atom": 8, "band_gap_eV": 1.41, "magnetic_order": "none"}, "notes_on_the_results": {"notes": ["With 2% less and more volume (steps of 0.02 in ln V), and the shape and atoms relaxed, the pressure changes by +1.77 and −1.62 GPa, which is a bulk modulus of 84.9 GPa. Each 1% of volume changes a by 0.34%, b by 0.34% and c by 0.32%.", "The r²SCAN gap changes by −36 meV when squeezed and by +36 meV when stretched, so dE/d ln V is 1.80 eV and dE/dP is −21.2 meV per GPa.", "The least direct gap changes by −42 meV when squeezed and by +39 meV when stretched, so its dE/d ln V is 2.02 eV and its dE/dP is −23.9 meV per GPa."]}, "run_times": {"this_property": ["r²SCAN relaxation in a fixed cell, 6 runs (8 atoms, 245 k-points): from 5 s (1 step) to 25 s (4 steps) on 16 vCPUs, summing to 74 s.", "r²SCAN single point with band energies, 3 runs (8 atoms, 72 k-points, bands at 32 k-points): 6 to 10 s each on 4 vCPUs (AMD EPYC), summing to 26 s.", "Together these used 21 vCPU-minutes."]}}